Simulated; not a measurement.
{"formula": "Ti5CuSb2", "space_group": "I4/mcm", "property": "magnetic ground state among collinear orders", "method": {"name": "r²SCAN", "program": "dft", "known_error": "On metals with no moment on V to Ni or in an f shell in our tests, it told rightly whether a magnet has a net moment or is an antiferromagnet in 4 of 7, gave moments to 7 of 18 that have no magnetic order, and made weak magnets' moments several times too large. Its competing phases and elements may have used one too. Put on one zero, their energies agreed within 0.13 meV per atom in nine of ten, but about one magnetic run in fifty ended in another state."}, "notes": ["The moments are spins alone, and a site's is that within a sphere whose radius is about 0.4 of its atom's shortest bond.", "A label such as Ti1 counts that element's sites, in the structure's order.", "The values with spin–orbit coupling rest on a further run, with no atom moved and the spins started along c. All the others leave it out."], "caution": "Some of these results are doubtful; see the notes after them.", "structure": {"cell": {"a": 10.418, "c": 5.123}, "sites": [["Ti", "4b", 0, 0.5, 0.25], ["Ti", "16k", 0.0735, 0.2135, 0], ["Cu", "4a", 0, 0, 0.25], ["Sb", "8h", 0.1641, 0.6641, 0]], "relaxed_in": "r²SCAN", "starting_structure": "a calculated one from the Materials Project"}, "values": {"magnetic_order": "antiferromagnetic", "kind_of_order_is_decided_in_this_method": true, "net_moment_μB_per_formula_unit": 0.0, "site_moments_μB": {"Ti1": [0.24, -0.24], "Ti2": [0.37, -0.37]}, "with_spin_orbit": {"sizes_of_spin_moments_μB": {"Ti": {"from": 0.25, "to": 0.36}}}, "without_it_on_the_same_k_points": {"sizes_of_spin_moments_μB": {"Ti": {"from": 0.25, "to": 0.36}}}, "list_of_orders": [{"order": "the ground state's order (spins opposed in none of the Ti2–Ti2 pairs at 3.12 Å, all at 3.29 Å, all at 3.33 Å and all at 4.53 Å)", "energy_meV_per_magnetic_atom": -3.6}, {"order": "spins opposed in half of the Ti2–Ti2 pairs at 3.12 Å, half at 3.29 Å, half at 3.33 Å and all at 4.53 Å (0.2 μB on only 4/5 of the Ti)", "energy_meV_per_magnetic_atom": -0.9}, {"order": "spins opposed in 1/3 of the Ti2–Ti2 pairs at 3.12 Å, 2/3 at 3.29 Å, half at 3.33 Å and all at 4.53 Å (0.2 μB on only 7/10 of the Ti)", "energy_meV_per_magnetic_atom": -0.9}, {"order": "spins opposed in none of the Ti2–Ti2 pairs at 3.12 Å, all at 3.29 Å, half at 3.33 Å and all at 4.53 Å (0.3 μB on only 3/5 of the Ti)", "energy_meV_per_magnetic_atom": -0.9}, {"order": "no moments", "energy_meV_per_magnetic_atom": 0}]}, "ground_state": {"method": "r²SCAN", "program": "dft", "energy_above_hull_meV_per_atom": 17}, "notes_on_the_results": {"notes": ["By their coarse meshes of k-points, the list's energies can be several meV off.", "Spins are parallel out to 3.14 Å, and opposed in all of the Ti2–Ti2 pairs at 3.29 Å and in all at 3.33 Å. DFT often gives a metal weak moments that the real one lacks, so this one's may not be real.", "This is the lowest state found from 72 collinear starts. The list's distances and energies, per Ti, are from rougher runs with fewer k-points, on the structure relaxed from parallel spins. With the two compared states relaxed and with the full k-points, this state lies 4.0 meV per Ti below the state without moments. The list leaves out further states, from −0.7 up."]}}